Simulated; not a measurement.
{"formula": "CrNbF6", "space_group": "I4/mmm", "property": "shifts of the vibrations at Γ with pressure", "method": {"name": "harmonic modes at Γ, from force constants by displacements in r²SCAN+U, in cells with 2% less and more volume, with the shape and atoms relaxed, in the same magnetic order", "program": "The DFT code, with our own scripts for the modes and their slopes", "known_error": "We haven't tested a magnet's slopes against measurement, but in 14 insulators without moments, half of 62 measured slopes, all under 10 cm⁻¹ per GPa, were met within 0.4."}, "notes": ["A Grüneisen parameter is −d ln ν/d ln V, and a slope is that times the frequency over the bulk modulus, both at zero pressure and 0 K.", "A line whose frequency is imaginary or zero is given no shift.", "In our tests, two codes' Grüneisen parameters differed by up to 0.15 for lines above 170 cm⁻¹, and mostly by up to 0.4 for those from 90 to 150, and none under 90 was compared. For a line near 90 cm⁻¹ that pressure softens fast, they were −5.9 and −4.4.", "Polar modes are taken at their transverse frequencies.", "A negative frequency is an imaginary one.", "The remaining notes are on the crystal's structure and ground state.", "A real form can lie above another if it is made at high pressure or temperature. DFT can also misrank two forms, as r²SCAN puts rutile above anatase, and hcp Co above bcc.", "r²SCAN+U can choose the wrong magnetic order, or give one to a crystal that really has none."], "caution": "Some of these results are doubtful; see the notes after them.", "values": {"highest_mode_slope_cm-1_per_GPa": null, "highest_mode_gruneisen_parameter": null, "least_gruneisen_parameter_of_modes_from_50_cm-1": null, "modes": [{"frequency_cm-1": -49, "symmetry": "A2g", "allowed_in": "neither Raman nor infrared", "gruneisen_parameter": null, "slope_cm-1_per_GPa": null, "kinetic_energy_and_motion": "F 100%"}, {"frequency_cm-1": -32, "symmetry": "Eg", "allowed_in": "Raman", "gruneisen_parameter": null, "slope_cm-1_per_GPa": null, "kinetic_energy_and_motion": "F 100%"}, {"frequency_cm-1": 105, "symmetry": "Eu", "allowed_in": "infrared", "gruneisen_parameter": null, "slope_cm-1_per_GPa": null, "kinetic_energy_and_motion": "F 92%"}, {"frequency_cm-1": 142, "symmetry": "B1u", "allowed_in": "neither Raman nor infrared", "gruneisen_parameter": null, "slope_cm-1_per_GPa": null, "kinetic_energy_and_motion": "F 100%"}, {"frequency_cm-1": 161, "symmetry": "A2u", "allowed_in": "infrared", "gruneisen_parameter": null, "slope_cm-1_per_GPa": null, "kinetic_energy_and_motion": "Cr 79%"}, {"frequency_cm-1": 190, "symmetry": "Eg", "allowed_in": "Raman", "gruneisen_parameter": null, "slope_cm-1_per_GPa": null, "kinetic_energy_and_motion": "F 100%"}, {"frequency_cm-1": 204, "symmetry": "B1g", "allowed_in": "Raman", "gruneisen_parameter": null, "slope_cm-1_per_GPa": null, "kinetic_energy_and_motion": "F 100%"}, {"frequency_cm-1": 207, "symmetry": "A2u", "allowed_in": "infrared", "gruneisen_parameter": null, "slope_cm-1_per_GPa": null, "kinetic_energy_and_motion": "F 73%, Nb 27%"}, {"frequency_cm-1": 218, "symmetry": "Eu", "allowed_in": "infrared", "gruneisen_parameter": null, "slope_cm-1_per_GPa": null, "kinetic_energy_and_motion": "F 81%"}, {"frequency_cm-1": 333, "symmetry": "Eu", "allowed_in": "infrared", "gruneisen_parameter": null, "slope_cm-1_per_GPa": null, "kinetic_energy_and_motion": "Cr 60%, Nb 40%"}, {"frequency_cm-1": 513, "symmetry": "B2g", "allowed_in": "Raman", "gruneisen_parameter": null, "slope_cm-1_per_GPa": null, "kinetic_energy_and_motion": "F 100%; stretches Nb–F and Cr–F"}, {"frequency_cm-1": 531, "symmetry": "Eu", "allowed_in": "infrared", "gruneisen_parameter": null, "slope_cm-1_per_GPa": null, "kinetic_energy_and_motion": "F 82%; stretches Nb–F and Cr–F"}, {"frequency_cm-1": 531, "symmetry": "A1g", "allowed_in": "Raman", "gruneisen_parameter": null, "slope_cm-1_per_GPa": null, "kinetic_energy_and_motion": "F 100%; stretches Nb–F"}, {"frequency_cm-1": 566, "symmetry": "A2u", "allowed_in": "infrared", "gruneisen_parameter": null, "slope_cm-1_per_GPa": null, "kinetic_energy_and_motion": "F 70%, Nb 29%; stretches Nb–F"}, {"frequency_cm-1": 654, "symmetry": "A1g", "allowed_in": "Raman", "gruneisen_parameter": null, "slope_cm-1_per_GPa": null, "kinetic_energy_and_motion": "F 100%; stretches Nb–F"}], "bulk_modulus_GPa": 53, "percent_change_of_axes_for_1_percent_of_volume": {"a": 0.17, "c": 0.66}}, "structure": {"cell": {"a": 5.659, "c": 8.593}, "sites": [["Cr", "2a", 0, 0, 0], ["Nb", "2b", 0, 0, 0.5], ["F", "4e", 0, 0, 0.2776], ["F", "8h", 0.2474, 0.2474, 0]], "relaxed_in": "r²SCAN+U (U = 1 eV on Cr)", "starting_structure": "a calculated one from the Materials Project"}, "ground_state": {"method": "r²SCAN+U", "program": "dft", "energy_above_hull_meV_per_atom": 41, "magnetic_order": "antiferromagnetic"}, "notes_on_the_results": {"notes": ["The line at 566 cm⁻¹ moves too unevenly on the two sides to have a single slope. Squeezing and stretching give Grüneisen parameters of 0.50 and 0.22. Any other figure for such a line is the mean of the two sides', and counts as no value.", "An imaginary frequency means that in r²SCAN+U the crystal would distort along that vibration. Moving the atoms along the vibration at 49i cm⁻¹ would lower the space group to I4/m.", "No shift counts as a value, since the structure is unstable as calculated.", "Its harmonic spectrum, by frozen waves, has a mode of 49i cm⁻¹ at Γ, so the crystal may distort at 0 K, and all of this is for the undistorted structure.", "The remaining notes are on the crystal's structure and ground state.", "Another structure of this formula, one built by analogy with a form of NbVF₆, in space group P-1, lies 9 meV per atom below the crystal.", "The crystal has moments on Nb, which has no U, and in our tests on such compounds the gap in r²SCAN+U was typically a third of HSE06's."]}, "run_times": {"this_property": ["r²SCAN+U relaxation in a fixed cell, 7 runs (16 atoms, 150 k-points, spin-polarised): from 7 s (1 step) to 16 s (4 steps) on 16 vCPUs (AMD EPYC), summing to 84 s.", "r²SCAN+U finite-difference Γ-point phonons with their ground state, 3 runs (16 atoms, 96 k-points, spin-polarised): 2.8 to 6.1 min each on 16 vCPUs, summing to 13 min.", "Together these used 3.9 vCPU-hours."]}}